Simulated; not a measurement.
{"formula": "Mg2In3Sn3", "space_group": "Pmmm", "property": "surface energy and work function", "of": {"face": "(0 1 0)", "terminations": ["In3Sn, with Mg2Sn2 at 2.53 Å beneath it as cut", "Mg2Sn2, with In3Sn at 2.53 Å beneath it as cut"]}, "method": {"name": "r²SCAN on a slab", "program": "dft", "known_error": "In our r²SCAN tests, work functions were 0.2 eV too low on average and up to 0.7 (37 faces of 16 crystals), and five elements' mean surface energies within 21% of measurement; compounds' are untested."}, "notes": ["The surface stress is rough: in our test on one face of a metal, it went from 0.8 to 1.9 N/m with the mesh and the thickness.", "The cut breaks 15.2 In–Sn (3.34 to 3.38 Å), 15.2 Mg–In (3.35 to 3.38 Å), 5.1 Mg–Sn (3.36 Å) and 5.1 Sn–Sn (3.38 Å) bonds per nm², for the two new faces together.", "The slab's two sides differ, so its energy and stress are their means, and any pair of numbers is in the order of the terminations.", "The slab is bare and stoichiometric. A learned potential (PET-OMat) chose its cut and starting positions, from which r²SCAN relaxed it, with its middle held. A reconstruction may have been missed, and no other thickness was tried.", "The values leave out spin–orbit coupling.", "The remaining notes are on the crystal's structure and ground state.", "r²SCAN puts grey tin, the reference for Sn, about 0.1 eV per atom too far below white tin, the metal (against the real difference in Mehl et al., arXiv:2010.07168). So a metal's formation energy can be about 0.1 eV too high for each Sn atom, as our fit to measured intermetallics also finds, with a wide scatter. That changes its energy above the hull only where elemental Sn is a competing phase."], "caution": "Some of these results are doubtful; see the notes after them.", "structure": {"cell": {"a": 4.48, "b": 5.054, "c": 8.83}, "sites": [["Mg", "2q", 0, 0, 0.2495], ["In", "1e", 0, 0.5, 0], ["In", "2t", 0.5, 0.5, 0.2479], ["Sn", "1b", 0.5, 0, 0], ["Sn", "1d", 0.5, 0, 0.5], ["Sn", "1g", 0, 0.5, 0.5]], "relaxed_in": "r²SCAN", "starting_structure": "a calculated one from the Alexandria database", "slab": {"atoms": 24, "thickness_A": 15.2, "surface_cell": {"a": 4.48, "b": 8.83, "gamma": 90.0}}}, "values": {"mean_surface_energy_J_per_m2": 0.37, "work_function_eV": [4.12, 3.86], "mean_tensile_surface_stress_averaged_over_directions_N_per_m": 0.7, "outer_atoms_move_out_from_slab_middle_A": [{"In": -0.01, "Sn": -0.19}, {"Mg": -0.12, "Sn": -0.04}]}, "ground_state": {"method": "r²SCAN", "program": "dft", "energy_above_hull_meV_per_atom": 106, "magnetic_order": "none"}, "notes_on_the_results": {"notes": ["The atoms of so soft a crystal can stay where the learned potential left them, with forces under the limit, so the outer atoms' moves are unsure.", "Another cut of this face gives 0.51 J/m², as the mean of its two sides."]}, "run_times": {"this_property": ["The learned potential PET-OMat, first guess at the structure, which DFT may not use (8 atoms): 13 s on 4 vCPUs (AMD EPYC).", "The learned potential PET-OMat, screening and relaxations of candidate slabs, 3 runs (at most 112 atoms): from 20 s (1 face) to 3.1 min (12 faces) on 16 vCPUs (AMD EPYC), summing to 4.0 min.", "r²SCAN relaxation in a fixed cell, 6 runs (cell with vacuum): from 15 s (16 atoms, 72 k-points, 4 steps) to 2.1 min (40 atoms, 24 k-points, 7 steps) on 16 vCPUs, summing to 6.3 min.", "r²SCAN single point, 10 runs: from 8 s (8 atoms, 1,183 k-points) to 2.0 min (40 atoms, 40 k-points, cell with vacuum) on 16 vCPUs, summing to 8.2 min.", "Together these used 4.9 vCPU-hours.", "These runs were for 6 cuts of its faces together."]}}